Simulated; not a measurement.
{"formula": "Nd3BiO4Cl4", "space_group": "Pmm2", "property": "refractive index and optical absorption", "method": {"name": "r²SCAN by independent particles, moved to HSE06's gap, without excitons, local fields, phonons or spin–orbit coupling", "program": "our DFT code", "known_error": "We have no test with 4f electrons held in the core, and in our tests on 54 other crystals with direct gaps over 1.2 eV, it missed the refractive index measured below the gap by 3% on average."}, "notes": ["If p, d or f levels of Bi form a band edge, spin–orbit coupling mixes them, which can shrink the spread between polarisations. The 4f electrons of Nd are held in the core, so every transition from or to them is missing, and the real crystal can absorb light below these onsets.", "The onsets share the error of HSE06's gap. In our tests on 56 compounds of Tl, Pb or Bi, HSE06 without spin–orbit coupling missed the measured gap by 0.5 eV on average, and was usually too wide.", "Coordinates of k are in the reciprocal axes of the conventional cell.", "The remaining notes are on the crystal's structure and ground state.", "Nd is calculated as trivalent, with its 4f electrons held in the core, so their moment and levels are left out. Its PAW file is pslibrary's, regenerated with an added f projector that was set by agreement with VASP.", "The gap in r²SCAN is usually too narrow, but the 4f levels that are left out, above all Pr's and Tb's, can really lie inside a wide gap, and make the real one narrower still.", "With spin–orbit coupling a gap in r²SCAN is usually too narrow, so it needn't be nearer the real one than the gap without.", "The ground state's values with spin–orbit coupling are our DFT code's without it, plus the changes that VASP finds in r²SCAN, since our DFT code can't add it with our PAW files that hold 4f electrons in the core."], "caution": "Some of these results are doubtful; see the notes after them.", "structure": {"cell": {"a": 4.001, "b": 8.002, "c": 7.017}, "sites": [["Nd", "1a", 0, 0, 0], ["Nd", "2h", 0.5, 0.2477, 0.3569], ["Bi", "1b", 0, 0.5, 0.022], ["O", "1c", 0.5, 0, 0.1794], ["O", "1d", 0.5, 0.5, 0.1768], ["O", "2g", 0, 0.2565, 0.1778], ["Cl", "1a", 0, 0, 0.5328], ["Cl", "1b", 0, 0.5, 0.533], ["Cl", "2h", 0.5, 0.2335, 0.8022]], "relaxed_in": "r²SCAN", "starting_structure": "a calculated one, made by putting other elements into a structure from the Materials Project or the Crystallography Open Database and relaxing it with the learned potential PET-OMat"}, "values": {"refractive_index_at_long_wavelengths": 2.06, "electronic_permittivity": 4.25, "refractive_index_at_589_nm": 2.11, "refractive_index_at_589_nm_by_polarisation": {"along a": 2.13, "along b": 2.13, "along c": 2.07}, "birefringence_at_long_wavelengths": 0.056, "birefringence_at_589_nm": 0.058, "abbe_number": 34, "onset_of_direct_absorption_at_1_per_μm_eV": 5.03, "onset_above_band_gap_eV": 0.1, "onset_of_direct_absorption_at_10_per_μm_eV": 5.72, "direct_absorption_at_589_nm_per_μm": 0, "efficiency_of_an_ideal_solar_cell_0.5_μm_thick_by_direct_absorption_percent": 0.0}, "ground_state": {"method": "r²SCAN", "program": "our DFT code", "energy_above_hull_meV_per_atom": 0, "magnetic_order_without_4f_moments": "none"}, "notes_on_the_results": {"notes": ["Every transition is moved up by 0.70 eV, which makes the least direct gap 5.02 eV, as in HSE06. The band gap in HSE06 is 4.93 eV, and without phonons nothing is absorbed between the two.", "The transition across r²SCAN's least direct gap, at the zone-boundary point k = (0, 0.5, 0.5), is allowed: its Kane energy 2|p|²/m is 1.21 eV, as a mean over polarisations (0.00 along a, 0.00 along b and 3.6 along c).", "Some polarisation reaches 1 per μm at 5.02 eV, and at 5.41 eV all of them do, a spread of 0.39 eV. By axis, it is first reached at 5.36 eV along a, 5.41 eV along b and 5.02 eV along c.", "Up to 12 eV, the mean ε₂, smoothed by 0.1 eV, has a peak of 7.3 at 8.7 eV.", "Spin–orbit coupling, which is left out, narrows the least direct gap by an estimated 0.41 eV, and may move the onsets by as much.", "The remaining notes are on the crystal's structure and ground state.", "The ground state's band edges weren't searched for again with spin–orbit coupling, so its gap with that may be too wide."]}, "run_times": {"this_property": ["Our DFT code, HSE06 single point with band energies (12 atoms, 45 k-points, bands at 9 k-points): 2.9 min on 16 vCPUs (Intel Xeon).", "Our DFT code, r²SCAN single point with independent-particle optics (12 atoms, 72 k-points, 110 bands, k·p interpolation between the k-points): 1.8 min on 4 vCPUs (Intel Xeon).", "Our DFT code, r²SCAN single point with independent-particle optics (12 atoms, 72 k-points, 1 k-point for the optics, 40 empty bands): 37 s on 4 vCPUs (Intel Xeon).", "Together these used 56 vCPU-minutes."]}}